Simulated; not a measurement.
{"formula": "Co13Rh3", "space_group": "P-6m2", "property": "relaxed structure and formation energy", "method": {"name": "r²SCAN", "program": "dft", "known_error": "On magnetic metals in our tests, it missed measured formation enthalpies by 0.08 eV per atom and volumes by 2% on average. Its competing phases and elements may have used any of our builds. Put on one zero, their energies agreed within 0.13 meV per atom in nine of ten, but about one magnetic run in fifty ended in another state."}, "notes": ["A learned potential took the relaxation's first steps, and DFT finished it. No distortion of lower symmetry was looked for, except any that an order of spins or orbitals brings, so the crystal may be unstable against one.", "The hull is built from a list of measured and predicted phases of these elements, in the same method. Most of those were relaxed by a learned potential and then loosely by DFT, which in a few left the potential's cell as it was.", "In our tests the cohesive energies of 22 transition metals missed by 0.4 eV per atom on average, and a compound carries its elements' errors in proportion.", "The states at the Fermi level are averaged over about 0.1 eV.", "A label such as Co1 counts that element's sites, in the structure's order.", "The formation energy is relative to ferromagnetic fcc Co (lower in r²SCAN than its usual form) and fcc Rh.", "Our list of phases has no other structure of this formula, so none was compared.", "r²SCAN puts the magnetic metals Cr, Fe and Co too low in energy beside many of their compounds, so one that has been made can seem unstable, most of all where that element is among its competing phases. In our tests, the formation energies of CoSb, Co₂P, Zr₂Co, HfCo₂, FeGe, FeSi and Cr₃Si lay about 0.1 to 0.2 eV per atom above measured ones, but those of Pt's alloys with Cr or Fe (CrPt₃, FePt, FePt₃ and Fe₃Pt) lay about as far below.", "The calculation leaves out spin–orbit coupling, which is strong on Rh, and can change or remove the moments, and with them the order and any gap.", "r²SCAN can give a metal moments that are too large, or that the real one lacks, and can choose the wrong order."], "structure": {"cell": {"a": 5.081, "c": 8.223}, "sites": [["Co", "1a", 0, 0, 0], ["Co", "3j", 0.4961, 0.5039, 0], ["Co", "3k", 0.8405, 0.1595, 0.5], ["Co", "6n", 0.165, 0.835, 0.2452], ["Rh", "1d", "1/3", "2/3", 0.5], ["Rh", "2i", "2/3", "1/3", 0.2528]], "relaxed_in": "r²SCAN", "before_relaxation": {"source": "a calculated one from the Alexandria database", "space_group": "P-6m2", "cell": {"a": 5.131, "c": 8.232}, "sites": [["Co", "1a", 0, 0, 0], ["Co", "3j", 0.4963, 0.5037, 0], ["Co", "3k", 0.8402, 0.1598, 0.5], ["Co", "6n", 0.1641, 0.8359, 0.2448], ["Rh", "1d", "1/3", "2/3", 0.5], ["Rh", "2i", "2/3", "1/3", 0.2524]]}}, "values": {"formation_energy_eV_per_atom": 0.014, "energy_above_hull_meV_per_atom": 26, "cohesive_energy_eV_per_atom": 4.85, "band_gap_eV": 0.0, "states_at_fermi_level_per_eV_per_atom": 0.71, "unenhanced_sommerfeld_coefficient_mJ_per_K2_per_mol_of_atoms": 1.67, "density_g_per_cm3": 9.71, "volume_Å3_per_atom": 11.49, "magnetic_order": "ferromagnetic", "kind_of_order_is_decided_in_this_method": true, "net_moment_μB_per_formula_unit": 27.29, "dimensions_of_bonding": 3, "is_polar": false, "nearest_neighbours_Å": {"Co–Co": 2.43, "Co–Rh": 2.54}, "neighbours": {"Co1": "12 Co (6 at 2.48 and 6 at 2.54 Å) [anticuboctahedron]", "Co2": "10 Co at 2.48 to 2.60 Å and 2 Rh at 2.56 Å [anticuboctahedron]", "Co3": "8 Co (2 at 2.43, 4 at 2.54 and 2 at 2.65 Å) and 4 Rh at 2.54 Å [anticuboctahedron]", "Co4": "9 Co at 2.48 to 2.57 Å and 3 Rh (2 at 2.54 and 1 at 2.57 Å) [cuboctahedron]", "Rh1": "12 Co (6 at 2.54 and 6 at 2.57 Å) [anticuboctahedron]", "Rh2": "12 Co (9 at 2.54 and 3 at 2.56 Å) [cuboctahedron]"}, "shortest_distances_of_other_pairs_Å": {"Rh–Rh": 3.57}, "lowest_mixture_of_other_formulas": [{"formula": "Co", "share_of_atoms": 0.594}, {"formula": "Co7Rh6", "space_group": "R-3m", "share_of_atoms": 0.406, "formation_energy_eV_per_atom": -0.029, "structure_is_from": "our own calculations"}], "energy_above_that_mixture_meV_per_atom": 26}, "notes_on_the_results": {"notes": ["The relaxed crystal is itself among the listed phases, one from Alexandria."]}, "run_times": {"relaxation_and_ground_state": ["The learned potential PET-OMat, first guess at the structure, which DFT may not use (16 atoms): 10 s on 4 vCPUs (Intel Xeon).", "r²SCAN single point, 23 runs (16 atoms): from 33 s (75 k-points, spin-polarised) to 2.4 min (320 k-points, spin-polarised, light settings) on 4 vCPUs (Intel Xeon), summing to 36 min.", "r²SCAN single point, 5 runs (16 atoms, spin-polarised): from 20 s (320 k-points, light settings) to 58 s (576 k-points) on 16 vCPUs (Intel Xeon), summing to 3.4 min.", "r²SCAN relaxation, 4 runs (16 atoms, 320 k-points, spin-polarised): from 43 s (6 steps) to 68 s (7 steps) on 16 vCPUs (Intel Xeon), summing to 3.8 min.", "r²SCAN single point with band energies (16 atoms, 600 k-points, bands at 125 k-points, spin-polarised): 93 s on 16 vCPUs (Intel Xeon).", "Together these used 4.7 vCPU-hours."]}}